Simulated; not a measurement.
{"series": "XPS lines: Interstitial H inside the electrode, for amorphous HfO₂ between electrodes, by the electrode", "what_changes": "the electrode. The atom with the hole differs too, as each member says", "about": "These values are gathered from the members' own records, and the series may have further members that aren't given here. A pair of members is compared in the methods that have both. The methods disagree on it if two put it in opposite orders, each by more than any stated margin, and it's otherwise too close to tell if one is within that margin. Signs are counted likewise. A percentage is null where the mean size is within the margin. Agreement between methods doesn't show that they're right.", "quantities": [{"quantity": "the change that the defect makes in an atom's N 1s binding energy, in eV", "methods_and_checks": ["XPS binding energies by ΔSCF in VASP 6.6.1, with plane waves to 420 eV and PAW potentials, in the meta-GGA r²SCAN, the meta-GGA LAK and the GGA PBEsol, each self-consistent. A binding energy is the total energy with one core electron taken from one atom, less the ground state's, with the atoms held. The valence electrons relax about the hole. The hole is spherical and has no spin, and the other core electrons are frozen, so there are no multiplets, spin–orbit splittings, satellites or widths. The structures were relaxed beforehand in our DFT code's r²SCAN. The runs have the one k-point (¼, ¼, 0), 0.2 eV of Gaussian smearing and no spin. The electron goes to the Fermi level, so the cell stays neutral. The hole's periodic images are removed by this study's own model of a Gaussian charge between grounded plates, with the oxide's calculated optical permittivity. The metal's electrons screen the hole, partly on its own atom, whose gain is counted in the bands within about 1 eV of the Fermi level. Holes are made only in the metal and within about 5.5 Å of it, since in so small a cell a further one and its images can pull the oxide's conduction band down to the Fermi level. The defect has the lowest form that a search found near its site, from starts that were built by rule or proposed by learned potentials. It's named as it was built, and its bonds show what it became. Only a few of the added and near atoms have a hole. Most near ones were picked for a bond to an added atom or for the largest change of their potential in our DFT code, so they aren't typical. The Fermi level sets its charge. Its own images are removed by that model too, with the static permittivity and a charge that is fitted to the far atoms' levels. Each binding energy is calculated as a difference from the same line in a gas, and put on an absolute scale by the measured N 1s at 405.56 eV in NH₃ (as given in Huang, J. Chem. Theory Comput., 20, 7990, 2024). A shift uses no measured value. Against measurements, this study's HSE06 values (r²SCAN's at metals) were off on average by 0.32 eV (28.4%) in 55 shifts of atoms at interfaces or defects (with the right sign in 50 of the 51 of 0.3 eV or more), 0.33 eV (12.1%) in 16 shifts between layers (with the right sign in 16 of the 16 of 0.3 eV or more) and 0.42 eV (42% of a typical shift of 1 eV) in 38 lines counted from another element's or from a metal's Fermi level. Our marks are 25% with nine right signs in ten for each of the first two groups, and 0.5 eV for the third. By those, the first misses. Without GeO₂'s values, whose miss led us to change Ge's PAW file, the first group was 0.29 eV (26.6%) off, and the first misses. 49 more measured values have no calculated one. A measured peak's assignment to a bonding is itself often inferred, and some were measured on another shell, as Ga's and Ge's 3d. As a test of the frozen core, HSE06's shifts between gas molecules were set against all-electron ΔSCF in PySCF: N 1s was, on average over 5 shifts, 0.07 eV (2%) off. Each value is one atom's, in one small model, and atoms of one bonding differ by a few tenths of an eV in a glass. The core is frozen but for the hole."], "members": [{"member": "TaN(001) with 4.8 more O per nm²: interstitial H, 3.2 Å into the electrode from the electrode's outer plane at interface 1: N99, 2.1 Å from the defect's centre, with bonds to five Ta", "r²SCAN": -0.86, "LAK": -0.89, "PBEsol": -0.82}, {"member": "TiN(001) with 5.2 more O per nm²: interstitial H, 3.2 Å into the electrode from the electrode's outer plane at interface 1: N69, 3.5 Å from the defect's centre, with bonds to six Ti", "r²SCAN": -0.05, "LAK": -0.05, "PBEsol": -0.05}, {"member": "TiN(001): interstitial H, 3.2 Å into the electrode from the electrode's outer plane at interface 1: N99, 3.5 Å from the defect's centre, with bonds to six Ti", "r²SCAN": -0.07, "LAK": -0.07, "PBEsol": -0.06}], "agreement": {"margin": 0.1, "all methods": {"on_each_member's_sign": {"agree": 1, "disagree": 0, "too_close_to_tell": 2}, "on_each_pair's_order": {"agree": 2, "disagree": 0, "too_close_to_tell": 1}}, "LAK against r²SCAN": {"on_each_member's_sign": {"agree": 1, "disagree": 0, "too_close_to_tell": 2}, "on_each_pair's_order": {"agree": 2, "disagree": 0, "too_close_to_tell": 1}, "mean_difference": -0.01, "mean_absolute_difference_as_percent_of_the_mean_size": 3.1, "mean_absolute_difference_in_changes_between_members_as_percent_of_their_mean_size": 3.7}, "PBEsol against r²SCAN": {"on_each_member's_sign": {"agree": 1, "disagree": 0, "too_close_to_tell": 2}, "on_each_pair's_order": {"agree": 2, "disagree": 0, "too_close_to_tell": 1}, "mean_difference": 0.0167, "mean_absolute_difference_as_percent_of_the_mean_size": 5.1, "mean_absolute_difference_in_changes_between_members_as_percent_of_their_mean_size": 4.9}}}, {"quantity": "the change that the defect makes in an atom's Ti 2p binding energy, in eV", "methods_and_checks": ["XPS binding energies by ΔSCF in VASP 6.6.1, with plane waves to 420 eV and PAW potentials, in the meta-GGA r²SCAN, the meta-GGA LAK and the GGA PBEsol, each self-consistent. A binding energy is the total energy with one core electron taken from one atom, less the ground state's, with the atoms held. The valence electrons relax about the hole. The hole is spherical and has no spin, and the other core electrons are frozen, so there are no multiplets, spin–orbit splittings, satellites or widths. The structures were relaxed beforehand in our DFT code's r²SCAN. The runs have the one k-point (¼, ¼, 0), 0.2 eV of Gaussian smearing and no spin. The electron goes to the Fermi level, so the cell stays neutral. The hole's periodic images are removed by this study's own model of a Gaussian charge between grounded plates, with the oxide's calculated optical permittivity. The metal's electrons screen the hole, partly on its own atom, whose gain is counted in the bands within about 1 eV of the Fermi level. Holes are made only in the metal and within about 5.5 Å of it, since in so small a cell a further one and its images can pull the oxide's conduction band down to the Fermi level. The defect has the lowest form that a search found near its site, from starts that were built by rule or proposed by learned potentials. It's named as it was built, and its bonds show what it became. Only a few of the added and near atoms have a hole. Most near ones were picked for a bond to an added atom or for the largest change of their potential in our DFT code, so they aren't typical. The Fermi level sets its charge. Its own images are removed by that model too, with the static permittivity and a charge that is fitted to the far atoms' levels. Each binding energy is calculated as a difference from the same line in a gas, and put on an absolute scale by the measured Ti 2p₃/₂ at 465.4 eV in TiCl₄ (as given in Kahk, Faraday Discuss., 236, 364, 2022). A shift uses no measured value. Against measurements, this study's HSE06 values (r²SCAN's at metals) were off on average by 0.32 eV (28.4%) in 55 shifts of atoms at interfaces or defects (with the right sign in 50 of the 51 of 0.3 eV or more), 0.33 eV (12.1%) in 16 shifts between layers (with the right sign in 16 of the 16 of 0.3 eV or more) and 0.42 eV (42% of a typical shift of 1 eV) in 38 lines counted from another element's or from a metal's Fermi level. Our marks are 25% with nine right signs in ten for each of the first two groups, and 0.5 eV for the third. By those, the first misses. Without GeO₂'s values, whose miss led us to change Ge's PAW file, the first group was 0.29 eV (26.6%) off, and the first misses. 49 more measured values have no calculated one. A measured peak's assignment to a bonding is itself often inferred, and some were measured on another shell, as Ga's and Ge's 3d. As a test of the frozen core, HSE06's shifts between gas molecules were set against all-electron ΔSCF in PySCF: Ti 2p was, in one shift, 0.29 eV (7%) too large. Each value is one atom's, in one small model, and atoms of one bonding differ by a few tenths of an eV in a glass. The core is frozen but for the hole."], "members": [{"member": "TiN(001) with 5.2 more O per nm²: interstitial H, 3.2 Å into the electrode from the electrode's outer plane at interface 1: Ti88, bonded to the added H, with bonds to six N and one H", "r²SCAN": -0.06, "LAK": -0.06, "PBEsol": -0.06}, {"member": "TiN(001): interstitial H, 3.2 Å into the electrode from the electrode's outer plane at interface 1: Ti86, bonded to the added H, with bonds to six N and one H", "r²SCAN": -0.05, "LAK": -0.05, "PBEsol": -0.05}, {"member": "Ti₃AlC(001): interstitial H, 4.0 Å into the electrode from the electrode's outer plane at interface 1: Ti32, bonded to the added H, with bonds to two Al, two C and one H", "r²SCAN": -0.04, "LAK": -0.05, "PBEsol": -0.03}], "agreement": {"margin": 0.1, "all methods": {"on_each_member's_sign": {"agree": 0, "disagree": 0, "too_close_to_tell": 3}, "on_each_pair's_order": {"agree": 0, "disagree": 0, "too_close_to_tell": 3}}, "LAK against r²SCAN": {"on_each_member's_sign": {"agree": 0, "disagree": 0, "too_close_to_tell": 3}, "on_each_pair's_order": {"agree": 0, "disagree": 0, "too_close_to_tell": 3}, "mean_difference": -0.00333, "mean_absolute_difference_as_percent_of_the_mean_size": null, "mean_absolute_difference_in_changes_between_members_as_percent_of_their_mean_size": null}, "PBEsol against r²SCAN": {"on_each_member's_sign": {"agree": 0, "disagree": 0, "too_close_to_tell": 3}, "on_each_pair's_order": {"agree": 0, "disagree": 0, "too_close_to_tell": 3}, "mean_difference": 0.00333, "mean_absolute_difference_as_percent_of_the_mean_size": null, "mean_absolute_difference_in_changes_between_members_as_percent_of_their_mean_size": null}}}]}